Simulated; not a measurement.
{"formula": "ZnCr2S4", "space_group": "Fd-3m", "property": "lattice thermal conductivity", "of": {"temperature_K": 300}, "method": {"name": "the phonons' Boltzmann equation with three-phonon, four-phonon and isotope scattering but none by spins, and wave-like tunnelling between branches, on forces from r²SCAN", "program": "The DFT code, phono3py 4.13 and FourPhonon 1.3, with our own scripts for the force constants", "known_error": "In our test of r²SCAN near 300 K on 44 crystals that are bonded in three dimensions, it lay typically 13% above single crystals' measured values and 50% above polycrystals', and one in ten was off by a factor of 2. None of those was a metal or a magnet, or held hydrogen."}, "notes": ["The crystal is taken as perfectly ordered, and any mixing of its elements on one kind of site, as in a solid solution, would usually lower the conductivity, and greatly if their masses differ widely.", "The conductivity is a mean over directions, for the perfect lattice as it is at 0 K, whether or not that survives to this temperature.", "The force constants were fitted to the forces in 44 randomly displaced supercells, with Born charges found by perturbation theory with PBEsol+U, on the crystal as relaxed in that, with a U of 2.8 eV on Cr.", "The forces are those of the ferromagnetic state that was calculated, at 0 K. Heat that the spins carry is left out, and so is their scattering of phonons. That scattering would lower the lattice's part, above all where the spins are disordered. In our test at 300 K, MnF₂, MnO and MnTe, and NiO and Fe₂O₃ with a U, came out at 0.7 to 1.4 times their measured conductivities, but Cr₂O₃ at 3.4 times.", "The strongest bonds set the cubic forces' share, which says little of a loosely held atom.", "The carriers' medians are weighted by the heat that each mode carries, and that of the free path needn't be the product of the other two. These medians follow whichever modes still carry the heat, so more scattering can raise them.", "Branches are counted from the lowest at each wavevector.", "The phonons' mesh has 729 wavevectors, and a listed mode's share of the heat is that of all its equivalent wavevectors together. The modes nearest Γ also stand for the longer waves that the mesh misses, so their shares, and those of the lowest frequencies, depend on the mesh.", "Tunnelling between branches is in the conductivity, and is left out of the shares of the heat and of the medians.", "The grains' walls are taken to scatter every phonon.", "The heat capacity and the diffusivity too are the vibrations' alone.", "Wavevectors q are in the reciprocal axes of the conventional cell.", "The remaining notes are on the crystal's structure and ground state.", "r²SCAN can choose the wrong magnetic order, or give one to a crystal that really has none."], "caution": "The crystal's structure or ground state is in some doubt; see the notes after the results.", "values": {"conductivity_W_per_m_K": 22, "isotopically_pure_conductivity_W_per_m_K": 22, "conductivity_in_100_nm_grains_W_per_m_K": 8.5, "frequency_below_which_heat_is_carried_in_100_nm_grains_cm-1": {"50%": 89, "90%": 197}, "percent_of_heat_by_the_lowest_three_branches_in_100_nm_grains": 66, "lattice_thermal_diffusivity_mm2_per_s": 11, "isochoric_heat_capacity_MJ_per_m3_K": 2.03, "heat_carriers": {"median_free_path_nm": 210, "median_speed_km_per_s": 3.3, "median_lifetime_ps": 49, "percent_of_heat_capacity_that_carries_half_the_heat": 0.66}, "frequency_below_which_heat_is_carried_cm-1": {"50%": 58, "90%": 153}, "percent_of_heat_by_frequency_cm-1": {"0 to 40": 24, "40 to 60": 29, "60 to 80": 17, "80 to 100": 12, "100 to 120": 5, "120 to 140": 1, "140 to 160": 3, "160 to 180": 3, "180 to 200": 2, "over 200": 4}, "percent_of_heat_by_branch": {"1": 27, "2": 34, "3": 24, "4": 1, "5": 1, "6": 0, "7 to 42": 13}, "modes_that_carry_the_most_heat": [{"branch": 3, "at": "q = (1/9, 1/9, 1/9)", "equivalent_wavevectors": 8, "frequency_cm-1": 42, "speed_km_per_s": 6.5, "lifetime_ps": 120, "percent_of_heat": 7.8}, {"branch": 1, "at": "q = (1/9, 1/9, 1/9)", "equivalent_wavevectors": 8, "frequency_cm-1": 21, "speed_km_per_s": 3.2, "lifetime_ps": 320, "percent_of_heat": 5.1}, {"branch": 2, "at": "q = (1/9, 1/9, 1/9)", "equivalent_wavevectors": 8, "frequency_cm-1": 21, "speed_km_per_s": 3.2, "lifetime_ps": 320, "percent_of_heat": 5.1}, {"branch": 2, "at": "q = (2/9, 0, 0)", "equivalent_wavevectors": 6, "frequency_cm-1": 27, "speed_km_per_s": 3.6, "lifetime_ps": 310, "percent_of_heat": 4.4}, {"branch": 1, "at": "q = (2/9, 0, 0)", "equivalent_wavevectors": 6, "frequency_cm-1": 27, "speed_km_per_s": 3.6, "lifetime_ps": 310, "percent_of_heat": 4.4}, {"branch": 2, "at": "q = (1/3, 1/9, 1/9)", "equivalent_wavevectors": 24, "frequency_cm-1": 43, "speed_km_per_s": 3.3, "lifetime_ps": 110, "percent_of_heat": 4.1}, {"branch": 2, "at": "q = (2/9, 2/9, 0)", "equivalent_wavevectors": 12, "frequency_cm-1": 39, "speed_km_per_s": 3.6, "lifetime_ps": 170, "percent_of_heat": 4.0}, {"branch": 3, "at": "q = (1/3, 1/9, 1/9)", "equivalent_wavevectors": 24, "frequency_cm-1": 76, "speed_km_per_s": 5.8, "lifetime_ps": 36, "percent_of_heat": 3.9}], "heat_capacity_weighted_anharmonic_linewidth_percent_of_frequency": 0.61, "cubic_forces_at_classical_thermal_displacements_percent_of_harmonic": 16, "four_phonon_percent_of_heat_carrying_phonons_scattering": 5, "tunnelling_percent_of_conductivity": 1}, "structure": {"origin_choice": 2, "cell": {"a": 10.004}, "sites": [["Zn", "8a", 0.125, 0.125, 0.125], ["Cr", "16d", 0.5, 0.5, 0.5], ["S", "32e", 0.2596, 0.2596, 0.2596]], "relaxed_in": "r²SCAN", "starting_structure": "a measured one from the Crystallography Open Database"}, "ground_state": {"method": "r²SCAN", "program": "dft", "energy_above_hull_meV_per_atom": 0, "magnetic_order": "ferromagnetic"}, "notes_on_the_results": {"notes": ["The conductivity would be 5% higher without four-phonon scattering, and 1% lower in the relaxation-time approximation.", "Our own correction for the longest sound waves, which phono3py's mesh samples poorly, gives 15% of the conductivity.", "Tunnelling isn't calculated again for the mean values without four-phonon scattering, with one isotope of each element and in grains, but is held at 0.29 W/(m K).", "By the fitted force constants, the lowest optical mode at Γ is 130 cm⁻¹, with 54% of its kinetic energy on Zn, 24% on Cr and 23% on S; and the lowest mode of the waves that double the cell, at L, is 78 cm⁻¹, moving the atoms mostly across the wavevector, with 42% of its kinetic energy on S, 37% on Cr and 20% on Zn.", "A separate calculation of its harmonic spectrum, by frozen waves, found no imaginary mode at its own wavevectors.", "The remaining notes are on the crystal's structure and ground state.", "The gap depends on the magnetic order: on the k-points of the final runs in r²SCAN, an order with opposed spins at +1.5 meV per Cr has a gap about 0.7 eV wider than the given order's.", "Without a U, the gap in r²SCAN of a compound with moments on an open d shell can be several times too narrow."]}, "run_times": {"this_property": ["Drawing of randomly displaced supercells: 1 s on 4 vCPUs (AMD EPYC).", "r²SCAN single point, 48 runs (spin-polarised): from 13 s (42 atoms, 9 k-points) to 1.8 min (42 atoms, 32 k-points) on 16 vCPUs, summing to 27 min.", "PBEsol+U single point, 2 runs (14 atoms, spin-polarised): 6 s (4×4×4 k-mesh) and 10 s (6×6×6 k-mesh) on 4 vCPUs (AMD EPYC).", "PBEsol+U relaxation (14 atoms, 4×4×4 k-mesh, spin-polarised, 5 steps): 12 s on 4 vCPUs (AMD EPYC).", "PBEsol+U single point with band energies, 2 runs (14 atoms, 6×6×6 k-mesh, spin-polarised): 8 s (bands at 2 k-points) and 12 s (bands at 20 k-points) on 4 vCPUs (AMD EPYC).", "PBEsol+U DFPT permittivity and Born charges with their ground state (14 atoms, 5×5×5 k-mesh, 8×8×8 k-mesh for the field's response in a reduced basis, spin-polarised): 2.1 min on 16 vCPUs (AMD EPYC).", "phono3py and FourPhonon, phonon Boltzmann transport with three-phonon scattering and randomly sampled four-phonon processes, after a fit of force constants to given forces (14 atoms, 729 three-phonon q-points): 89 s on 16 vCPUs (AMD EPYC).", "Together these used 8.2 vCPU-hours."]}}